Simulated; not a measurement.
{"formula": "EuOs4Sb12", "space_group": "Im-3", "property": "magnetic moments under pressure", "method": {"name": "r²SCAN+rVV10, from cells of slightly less and more volume with the shape and atoms relaxed, at 0 K", "program": "dft", "known_error": "In our tests of r²SCAN on three strongly magnetic metals, the net moment's fall with pressure was within 12% of the measured one in two of them, but three times too small in YFe₂, and in 29 crystals whose d ln m/d ln V was 1 or more, another meta-GGA found no magnetic order in half, and typically differed by a factor of two in the rest."}, "notes": ["The values leave out spin–orbit coupling.", "The remaining notes are on the crystal's structure and ground state.", "r²SCAN puts Eu's filled 4f levels too high, which narrows the gap of a compound of divalent Eu or closes it, and its volume can be 5% too small."], "caution": "The crystal's structure or ground state is in some doubt; see the notes after the results.", "structure": {"cell": {"a": 9.336}, "sites": [["Eu", "2a", 0, 0, 0], ["Os", "8c", 0.25, 0.25, 0.25], ["Sb", "24g", 0, 0.1567, 0.3409]], "relaxed_in": "r²SCAN+rVV10", "starting_structure": "a calculated one from the Materials Project"}, "values": {"log_moment_slope_with_log_volume": 0.64, "hydrostatic_bulk_modulus_GPa": 111}, "ground_state": {"method": "r²SCAN+rVV10", "program": "dft", "energy_above_hull_meV_per_atom": 0, "magnetic_order": "ferromagnetic"}, "notes_on_the_results": {"notes": ["With 2% less and more volume (steps of 0.02 in ln V), and the shape and atoms relaxed, in the same magnetic order, the pressure changes by +2.34 and −2.12 GPa, which is a bulk modulus of 111 GPa.", "The integral of the spin density's size, which is 0.48 μB per atom, changes by −1.22% when squeezed and by +1.33% when stretched, so d ln m/d ln V is 0.64. The net moment changes by +0.077 and −0.084 μB per formula unit.", "The remaining notes are on the crystal's structure and ground state.", "The ground state's Fermi level lies about 0.8 eV below a gap of about 0.5 eV, with 2 holes between them for every 17 atoms.", "r²SCAN+rVV10 can choose the wrong magnetic order in a metal."]}, "run_times": {"this_property": ["r²SCAN+rVV10 relaxation in a fixed cell, 3 runs (17 atoms, 6×6×6 k-mesh, spin-polarised, 3 steps): 27 to 35 s each on 16 vCPUs (AMD EPYC), summing to 94 s."]}}